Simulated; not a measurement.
{"formula": "Sr3CaIr2O9", "space_group": "P2_1/c", "property": "Mössbauer parameters", "of": {"nucleus": "193Ir"}, "method": {"name": "r²SCAN", "program": "dft", "known_error": "These runs use the DFT code's usual PAW data, as the ground state did."}, "notes": ["The hyperfine field rests on the calculated magnetic order, leaves out its orbital and dipolar parts, which can be as large, and isn't given as a value. It has hardly been tested at this nucleus, and may be several times off.", "Spin–orbit coupling is left out, which can move the gradients at and beside Ir. In our tests it moved some heavy elements' by next to nothing, and Bi's in Bi₂Se₃ by over half.", "The gradients are those of the magnetic state, whose order, uneven filling of the orbitals or slight distortion can give a site a gradient or an asymmetry that the structure's symmetry forbids.", "The gradient at Ir depends on how its open d shell is filled, which spin–orbit coupling, left out here, can change. In our tests on four salts of Fe with nearly degenerate d orbitals, the splittings were mostly 1.6 to 3 times too large.", "The remaining notes are on the crystal's structure and ground state.", "Without a U, r²SCAN can turn an insulating oxide or halide with moments into a metal.", "The magnetic orders were compared without spin–orbit coupling, which is strong on Ir, and can change which is lowest.", "r²SCAN can give a metal moments that are too large, or that the real one lacks, and can choose the wrong order."], "caution": "Some of these results are doubtful; see the notes after them.", "values": {"sites": {"Ir1": {"isomer_shift_mm_per_s": -0.13, "quadrupole_splitting_mm_per_s": -0.47, "Vzz_1e21_V_per_m2": -3.03, "asymmetry": 0.14, "Vzz_axis": "at 51° to its shortest bond (to O)", "contact_hyperfine_field_T": null}, "Ir2": {"isomer_shift_mm_per_s": -0.14, "quadrupole_splitting_mm_per_s": -0.49, "Vzz_1e21_V_per_m2": -3.01, "asymmetry": 0.57, "Vzz_axis": "at 61° to its shortest bond (to O)", "contact_hyperfine_field_T": null}}, "mean_isomer_shift_mm_per_s": -0.14}, "structure": {"cell": {"a": 13.998, "b": 5.72, "c": 9.877, "beta": 89.95}, "sites": [["Sr", "4e", 0.0789, 0.034, 0.6686], ["Sr", "4e", 0.2521, 0.5342, 0.496], ["Sr", "4e", 0.4168, 0.0318, 0.3339], ["Ca", "2a", 0, 0, 0], ["Ca", "2b", 0.5, 0, 0], ["Ir", "4e", 0.1717, 0.5013, 0.8315], ["Ir", "4e", 0.3276, 0.0024, 0.665], ["O", "4e", 0.0712, 0.1971, 0.3986], ["O", "4e", 0.0947, 0.7308, 0.3744], ["O", "4e", 0.1147, 0.0125, 0.1559], ["O", "4e", 0.2255, 0.512, 0.0221], ["O", "4e", 0.2497, 0.2158, 0.7852], ["O", "4e", 0.2749, 0.7148, 0.7605], ["O", "4e", 0.3832, 0.2321, 0.0774], ["O", "4e", 0.4056, 0.6983, 0.0548], ["O", "4e", 0.4272, 0.0117, 0.799]], "relaxed_in": "r²SCAN", "starting_structure": "a measured one from the Crystallography Open Database"}, "ground_state": {"method": "r²SCAN", "program": "dft", "energy_above_hull_meV_per_atom": 6, "magnetic_order": "ferromagnetic", "kind_of_order_is_decided_in_this_method": false}, "notes_on_the_results": {"notes": ["The parameters are for atoms at rest. Velocities are for the γ ray of 73 keV. The splitting has the sign of eQVzz, for the ground level's tabulated quadrupole moment Q of +751 mb (Stone, IAEA, INDC(NDS)-0833, 2021). A site's number counts its element's sites in the structure's order.", "At Ir1, a coarser mesh of k-points changes the quadrupole splitting by 0.03 mm/s.", "At Ir1 the calculation gives a contact hyperfine field of −60.1 T, counted as positive along the crystal's net spin moment.", "At Ir2, a coarser mesh of k-points changes the quadrupole splitting by 0.04 mm/s.", "At Ir2 the calculation gives a contact hyperfine field of −59.8 T, counted as positive along the crystal's net spin moment.", "By Löwdin's projections in the DFT code, Ir1's d orbitals hold 6.77 electrons, and dxy + dx²−y² − (dxz + dyz)/2 − dz² is −0.03, with z along the axis of Vzz; Ir2's d orbitals hold 6.78 electrons, and dxy + dx²−y² − (dxz + dyz)/2 − dz² is −0.03, with z along the axis of Vzz. These counts move charge from anions to cations, so they compare only between sites with like neighbours, and to about 0.03 electron. A positive imbalance makes Vzz more positive, but uneven p orbitals, which aren't counted, often outweigh it.", "The isomer shift is against Ir metal, from the density at the nucleus by a straight line that is fitted to the measured shifts of 7 sites. So few sites make the known error itself unsure, and five of them are complex ions, which we calculated in salts of our own choice.", "The remaining notes are on the crystal's structure and ground state.", "The magnetic order is undecided, since the lowest states are too close to rank with confidence.", "By the formula's charges, its Ir has four 5d electrons, and in an octahedron spin–orbit coupling usually leaves such an ion with no moment (J = 0). So the real crystal may well have no moments on Ir, and no order of them. In our tests K₂OsBr₆ and Ba₂YIrO₆ kept their moments even with the coupling, though both are really non-magnetic (Warzanowski et al., doi:10.1103/PhysRevB.108.125120, 2023; and Hammerath et al., arXiv:1707.06027, 2017)."]}, "run_times": {"this_property": ["r²SCAN single point with electric field gradients (60 atoms, 144 k-points, spin-polarised): 5.2 min on 16 vCPUs (Intel Xeon).", "r²SCAN single point with electric field gradients on a coarser k-mesh as a check (60 atoms, 60 k-points, spin-polarised): 8.1 min on 16 vCPUs (Intel Xeon).", "r²SCAN single point (60 atoms, 120 k-points, spin-polarised): 6.7 min on 16 vCPUs (AMD EPYC).", "Together these used 5.4 vCPU-hours."]}}